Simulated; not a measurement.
{"material": "amorphous La₀.₉Ga₀.₁O₁.₅ on SiGe", "family": "amorphous insulators on silicon, germanium and other cubic channels", "design": {"channel": "SiGe", "host": "La", "guest": "Ga", "share": 0.1, "nitrogen": 0}, "what": "one periodic stack of partly crystallised La₀.₉Ga₀.₁O₁.₅ and SiGe(001), with two interfaces", "formula": "Ga4La38Ge44O79Si44", "method": "A stack is periodic, with two abrupt interfaces on SiGe(001), and has no native oxide, interlayer, hydrogen or fixed charge. The insulator has just enough extra anions to take the electrons of the faces' cut bonds. The channel is an unstrained, ordered cell of eight atoms, and not a random alloy. The insulator was melted and quenched between the faces by the learned potential PET-MAD, with every mass set to 25 u, under restraints that keep the channel whole, its back bonds free of anions, the anions apart and the film unpolarised. Then r²SCAN relaxed it for up to about eight steps at one k-point, with the channel's inner planes held, and lined up the two sides by the potentials at their atoms. The insulator's edges are medians over 6 cells of the glass alone, which PET-MAD quenched and r²SCAN relaxed. They are from PBE0 with 1/ε∞ of exact exchange, in one snapshot of PET-MAD's zero-point and 300 K vibrations. The channel's edges are HSE06's at r²SCAN's lattice, with the valence edge raised as spin–orbit coupling raises r²SCAN's. The code is our DFT code, but for the channel's lattice and spin–orbit shift and the glass's ε∞, which are VASP's.", "check_against_measurements": {"summary": "This method failed its check, against internal photoemission from one group on 12 channels and photoemission from seven groups on silicon. Between channels, a change in the insulator's conduction edge over the channel's valence edge was 0.68 eV off (root mean square), where 0.5 was allowed and predicting no change gives 0.70. A change of insulator was 0.69 eV off for electrons, against 0.64, and 0.87 for holes, against 0.92. Without silica, both were about twice as far off as predicting no change. Against internal photoemission, the conduction edges of insulators other than silica lay 0.5 eV too low on silicon, on average, and 0.5 eV too high on germanium. Barriers for holes were 0.7 eV too high on average, and Al₂O₃'s and HfO₂'s on silicon 0.9 to 2.3 eV too high. Nine of the alloy channels weren't compared, SiGe among them. The channel's gap, which the barrier for electrons subtracts, is unchecked, as are the density, the permittivity and the bonds.", "properties": {}}, "caveats": ["The potential feels no long-range field, and it sets where the ions near the interface end up, and so the interface's dipole. Melting eight pairs again in r²SCAN moved their mean barriers by up to 0.7 eV, and the standard errors leave that out.", "A stack has a gap if r²SCAN gives it over 0.3 eV at its one k-point. The others are averaged in, and the mean is unsound if they are the majority.", "By our own rule, a cell is partly crystallised if its cations' strongest Bragg peak is over half a perfect crystal's. Glassy ones have 0.15 to 0.4 of it, and some lie between.", "The hybrid's gaps of these glasses can miss those of real films by about 2 eV either way. Silica's is 9.9 eV against a measured 8.9 (Afanas'ev and Stesmans, 2000)."], "this_stack": {"electron_barrier_ev": 2.284, "hole_barrier_ev": 2.046, "r2scan_gap_at_one_k_point_ev": 1.127}, "mean_of_all_stacks": {"electron_barrier_ev": 2.172, "hole_barrier_ev": 2.157, "percent_with_a_gap": 90.0}, "partly_crystallised": true, "strongest_bragg_peak_of_the_cations": 0.586, "mean_atom_of_the_channel_faces": {"bonds_to_insulator_anions": 2.0, "bonds_to_insulator_cations": 0.0, "bonds_along_the_face": 0.0, "share_with_under_four_bonds": 0.0}, "largest_force_left_ev_angstrom": 0.247, "quench_ps": 14.1, "structure_from_learned_potential": {"lattice_angstrom": [[11.106, 0.0, 0.0], [0.0, 11.106, 0.0], [0.0, 0.0, 31.937]], "sites_fractional": [["Si", 0.9836, 0.9754, 0.4376], ["Ge", 0.2614, 0.2743, 0.435], ["Si", 0.0092, 0.5062, 0.4289], ["Ge", 0.2233, 0.7233, 0.4354], ["Si", 0.5225, 0.0087, 0.4344], ["Ge", 0.7366, 0.2164, 0.4352], ["Si", 0.4749, 0.484, 0.4389], ["Ge", 0.777, 0.7649, 0.4303], ["Si", 0.1229, 0.3742, 0.3882], ["Ge", 0.3818, 0.1248, 0.3941], ["Si", 0.1183, 0.8726, 0.3926], ["Ge", 0.3792, 0.6223, 0.3924], ["Si", 0.6178, 0.3725, 0.3968], ["Ge", 0.8828, 0.1155, 0.3912], ["Si", 0.625, 0.8744, 0.3903], ["Ge", 0.8825, 0.6231, 0.3866], ["Si", 0.0016, 0.2461, 0.3477], ["Ge", 0.2473, 0.001, 0.3503], ["Si", 0.0055, 0.7515, 0.3461], ["Ge", 0.2486, 0.502, 0.347], ["Si", 0.5034, 0.2507, 0.3493], ["Ge", 0.748, 0.9997, 0.3469], ["Si", 0.5026, 0.7486, 0.3485], ["Ge", 0.7413, 0.4961, 0.3496], ["Si", 0.1223, 0.125, 0.3043], ["Ge", 0.3778, 0.375, 0.3043], ["Si", 0.1223, 0.625, 0.3043], ["Ge", 0.3778, 0.875, 0.3043], ["Si", 0.6223, 0.125, 0.3043], ["Ge", 0.8778, 0.375, 0.3043], ["Si", 0.6223, 0.625, 0.3043], ["Ge", 0.8778, 0.875, 0.3043], ["Si", 0.0027, 0.0, 0.2608], ["Ge", 0.2472, 0.25, 0.2608], ["Si", 0.0027, 0.5, 0.2608], ["Ge", 0.2472, 0.75, 0.2608], ["Si", 0.5027, 0.0, 0.2608], ["Ge", 0.7472, 0.25, 0.2608], ["Si", 0.5027, 0.5, 0.2608], ["Ge", 0.7472, 0.75, 0.2608], ["Si", 0.1223, 0.375, 0.2173], ["Ge", 0.3778, 0.125, 0.2173], ["Si", 0.1223, 0.875, 0.2173], ["Ge", 0.3778, 0.625, 0.2173], ["Si", 0.6223, 0.375, 0.2173], ["Ge", 0.8778, 0.125, 0.2173], ["Si", 0.6223, 0.875, 0.2173], ["Ge", 0.8778, 0.625, 0.2173], ["Si", 0.0027, 0.25, 0.1739], ["Ge", 0.2472, 0.0, 0.1739], ["Si", 0.0027, 0.75, 0.1739], ["Ge", 0.2472, 0.5, 0.1739], ["Si", 0.5027, 0.25, 0.1739], ["Ge", 0.7472, 0.0, 0.1739], ["Si", 0.5027, 0.75, 0.1739], ["Ge", 0.7472, 0.5, 0.1739], ["Si", 0.1223, 0.125, 0.1304], ["Ge", 0.3778, 0.375, 0.1304], ["Si", 0.1223, 0.625, 0.1304], ["Ge", 0.3778, 0.875, 0.1304], ["Si", 0.6223, 0.125, 0.1304], ["Ge", 0.8778, 0.375, 0.1304], ["Si", 0.6223, 0.625, 0.1304], ["Ge", 0.8778, 0.875, 0.1304], ["Si", 0.9996, 0.0028, 0.086], ["Ge", 0.2523, 0.2489, 0.0873], ["Si", 0.0063, 0.4974, 0.0875], ["Ge", 0.2472, 0.7528, 0.0849], ["Si", 0.5011, 0.001, 0.0879], ["Ge", 0.7483, 0.2507, 0.0863], ["Si", 0.4989, 0.5014, 0.0863], ["Ge", 0.7525, 0.7471, 0.0882], ["Si", 0.1338, 0.3793, 0.0447], ["Ge", 0.3827, 0.1263, 0.0431], ["Si", 0.112, 0.8751, 0.0416], ["Ge", 0.3906, 0.6384, 0.0408], ["Si", 0.6115, 0.3663, 0.0441], ["Ge", 0.8857, 0.1362, 0.041], ["Si", 0.6288, 0.8788, 0.0483], ["Ge", 0.8841, 0.6223, 0.0448], ["Si", 0.0321, 0.2467, 0.0002], ["Ge", 0.2299, 0.021, 0.0028], ["Si", 0.0162, 0.7263, 0.9982], ["Ge", 0.2448, 0.5244, 0.0003], ["Si", 0.5244, 0.2215, 0.9969], ["Ge", 0.7419, 0.0108, 0.0038], ["Si", 0.5407, 0.7488, 0.0002], ["Ge", 0.7272, 0.5132, 0.0078], ["La", 0.3327, 0.0764, 0.5255], ["O", 0.2043, 0.2463, 0.4856], ["O", 0.2933, 0.9784, 0.9552], ["O", 0.2356, 0.1835, 0.5764], ["La", 0.101, 0.3565, 0.7141], ["O", 0.9072, 0.6899, 0.5623], ["O", 0.1575, 0.6705, 0.5676], ["O", 0.4077, 0.1687, 0.6807], ["O", 0.1259, 0.6328, 0.9873], ["O", 0.9637, 0.7709, 0.7747], ["La", 0.6108, 0.9877, 0.91], ["La", 0.2146, 0.515, 0.5184], ["O", 0.6286, 0.8072, 0.8752], ["O", 0.1863, 0.8254, 0.8883], ["La", 0.4586, 0.3417, 0.7258], ["O", 0.7767, 0.2604, 0.9142], ["Ga", 0.6225, 0.029, 0.75], ["O", 0.0434, 0.0224, 0.4804], ["La", 0.5239, 0.4005, 0.5463], ["O", 0.1048, 0.6049, 0.4504], ["O", 0.2503, 0.7447, 0.4897], ["O", 0.5393, 0.3531, 0.6169], ["O", 0.0419, 0.1566, 0.7406], ["Ga", 0.2628, 0.9723, 0.8987], ["O", 0.0036, 0.3254, 0.9583], ["La", 0.8115, 0.8844, 0.8108], ["O", 0.6257, 0.1023, 0.451], ["O", 0.1135, 0.6113, 0.8291], ["O", 0.5029, 0.1842, 0.5374], ["O", 0.3714, 0.6534, 0.8298], ["La", 0.3003, 0.8105, 0.601], ["O", 0.2678, 0.9649, 0.6452], ["La", 0.6152, 0.7663, 0.7128], ["O", 0.7789, 0.077, 0.7652], ["La", 0.4078, 0.1312, 0.8235], ["La", 0.0204, 0.5504, 0.6074], ["O", 0.463, 0.9444, 0.4744], ["O", 0.1554, 0.4015, 0.8763], ["O", 0.7317, 0.3669, 0.5491], ["La", 0.1591, 0.8162, 0.8053], ["O", 0.9376, 0.4419, 0.7558], ["O", 0.6132, 0.8801, 0.776], ["O", 0.629, 0.6182, 0.5569], ["La", 0.8742, 0.1159, 0.7008], ["O", 0.5298, 0.1575, 0.7652], ["O", 0.4569, 0.7721, 0.6584], ["La", 0.5512, 0.7669, 0.512], ["O", 0.1971, 0.808, 0.7304], ["O", 0.6411, 0.6437, 0.9889], ["O", 0.0137, 0.9619, 0.8312], ["La", 0.9089, 0.5671, 0.8116], ["O", 0.4741, 0.6105, 0.736], ["Ga", 0.7901, 0.171, 0.8667], ["O", 0.96, 0.7512, 0.9525], ["O", 0.7943, 0.73, 0.676], ["La", 0.4269, 0.7358, 0.8911], ["O", 0.8031, 0.2139, 0.485], ["La", 0.052, 0.8121, 0.5231], ["La", 0.3131, 0.6521, 0.6973], ["La", 0.3268, 0.3109, 0.6264], ["O", 0.6202, 0.1136, 0.9833], ["O", 0.5154, 0.5462, 0.482], ["O", 0.9165, 0.1564, 0.5703], ["O", 0.5127, 0.8156, 0.9568], ["La", 0.283, 0.4531, 0.8219], ["O", 0.1281, 0.1429, 0.9831], ["La", 0.9953, 0.7787, 0.704], ["O", 0.6704, 0.3624, 0.7194], ["O", 0.0334, 0.4386, 0.5457], ["O", 0.8896, 0.2386, 0.8293], ["O", 0.2995, 0.4409, 0.6868], ["La", 0.0799, 0.1556, 0.8126], ["O", 0.8874, 0.7577, 0.8672], ["La", 0.5038, 0.0276, 0.6402], ["O", 0.2729, 0.494, 0.9469], ["La", 0.7477, 0.6661, 0.9129], ["O", 0.2492, 0.0277, 0.7881], ["O", 0.82, 0.5232, 0.6241], ["O", 0.3634, 0.3946, 0.4541], ["La", 0.7116, 0.2964, 0.7884], ["O", 0.9167, 0.5147, 0.8952], ["La", 0.7464, 0.3108, 0.6183], ["O", 0.4678, 0.2779, 0.955], ["Ga", 0.8772, 0.3834, 0.9267], ["O", 0.5588, 0.5732, 0.8924], ["La", 0.9948, 0.2432, 0.5123], ["O", 0.3303, 0.4597, 0.5698], ["O", 0.6355, 0.9828, 0.6947], ["La", 0.7377, 0.7296, 0.6026], ["O", 0.6889, 0.8764, 0.5494], ["La", 0.0862, 0.0813, 0.611], ["O", 0.9355, 0.4375, 0.4649], ["O", 0.2439, 0.3075, 0.7717], ["La", 0.2475, 0.2835, 0.9228], ["La", 0.105, 0.5963, 0.9024], ["O", 0.7216, 0.463, 0.8338], ["O", 0.6222, 0.1782, 0.8534], ["La", 0.6962, 0.087, 0.54], ["La", 0.8132, 0.5326, 0.5198], ["O", 0.076, 0.5964, 0.6775], ["O", 0.8003, 0.0086, 0.8741], ["O", 0.4159, 0.9646, 0.8756], ["O", 0.7412, 0.6352, 0.7623], ["O", 0.9037, 0.3091, 0.6746], ["La", 0.2215, 0.0476, 0.7104], ["O", 0.7296, 0.6941, 0.4765], ["O", 0.8886, 0.8689, 0.4534], ["O", 0.4972, 0.4029, 0.7957], ["O", 0.3859, 0.3025, 0.8684], ["O", 0.1585, 0.2161, 0.6635], ["La", 0.9727, 0.9188, 0.9035], ["La", 0.5706, 0.5959, 0.8047], ["O", 0.4318, 0.918, 0.5668], ["O", 0.1563, 0.933, 0.5624], ["O", 0.0083, 0.9752, 0.6763], ["O", 0.6757, 0.1101, 0.6117], ["La", 0.5775, 0.3682, 0.8936], ["La", 0.811, 0.5053, 0.7022], ["O", 0.7565, 0.4684, 0.9555], ["O", 0.1902, 0.1109, 0.8808], ["O", 0.7818, 0.943, 0.956]]}, "structure_after_r2scan": {"lattice_angstrom": [[11.106, 0.0, 0.0], [0.0, 11.106, 0.0], [0.0, 0.0, 31.937]], "sites_fractional": [["Si", 0.9908, 0.9748, 0.4347], ["Ge", 0.2684, 0.2745, 0.4344], ["Si", 0.0176, 0.5175, 0.433], ["Ge", 0.2357, 0.7358, 0.4347], ["Si", 0.5281, 0.0162, 0.4336], ["Ge", 0.7387, 0.2236, 0.4346], ["Si", 0.4919, 0.4706, 0.4379], ["Ge", 0.7744, 0.7715, 0.4305], ["Si", 0.1243, 0.3787, 0.3906], ["Ge", 0.3835, 0.1265, 0.393], ["Si", 0.1231, 0.8711, 0.39], ["Ge", 0.3913, 0.6247, 0.3957], ["Si", 0.6217, 0.3659, 0.3923], ["Ge", 0.8857, 0.1194, 0.3918], ["Si", 0.6288, 0.8805, 0.3894], ["Ge", 0.8809, 0.6238, 0.3894], ["Si", 0.0045, 0.2501, 0.3482], ["Ge", 0.2491, 0.0021, 0.3489], ["Si", 0.0036, 0.7489, 0.3462], ["Ge", 0.2536, 0.5054, 0.3488], ["Si", 0.5021, 0.2485, 0.347], ["Ge", 0.7519, 0.0038, 0.3464], ["Si", 0.5055, 0.7512, 0.3486], ["Ge", 0.7447, 0.4974, 0.3487], ["Si", 0.1223, 0.125, 0.3043], ["Ge", 0.3778, 0.375, 0.3043], ["Si", 0.1223, 0.625, 0.3043], ["Ge", 0.3778, 0.875, 0.3043], ["Si", 0.6223, 0.125, 0.3043], ["Ge", 0.8778, 0.375, 0.3043], ["Si", 0.6223, 0.625, 0.3043], ["Ge", 0.8778, 0.875, 0.3043], ["Si", 0.0027, 0.0, 0.2608], ["Ge", 0.2472, 0.25, 0.2608], ["Si", 0.0027, 0.5, 0.2608], ["Ge", 0.2472, 0.75, 0.2608], ["Si", 0.5027, 0.0, 0.2608], ["Ge", 0.7472, 0.25, 0.2608], ["Si", 0.5027, 0.5, 0.2608], ["Ge", 0.7472, 0.75, 0.2608], ["Si", 0.1223, 0.375, 0.2173], ["Ge", 0.3778, 0.125, 0.2173], ["Si", 0.1223, 0.875, 0.2173], ["Ge", 0.3778, 0.625, 0.2173], ["Si", 0.6223, 0.375, 0.2173], ["Ge", 0.8778, 0.125, 0.2173], ["Si", 0.6223, 0.875, 0.2173], ["Ge", 0.8778, 0.625, 0.2173], ["Si", 0.0027, 0.25, 0.1739], ["Ge", 0.2472, 0.0, 0.1739], ["Si", 0.0027, 0.75, 0.1739], ["Ge", 0.2472, 0.5, 0.1739], ["Si", 0.5027, 0.25, 0.1739], ["Ge", 0.7472, 0.0, 0.1739], ["Si", 0.5027, 0.75, 0.1739], ["Ge", 0.7472, 0.5, 0.1739], ["Si", 0.1223, 0.125, 0.1304], ["Ge", 0.3778, 0.375, 0.1304], ["Si", 0.1223, 0.625, 0.1304], ["Ge", 0.3778, 0.875, 0.1304], ["Si", 0.6223, 0.125, 0.1304], ["Ge", 0.8778, 0.375, 0.1304], ["Si", 0.6223, 0.625, 0.1304], ["Ge", 0.8778, 0.875, 0.1304], ["Si", 0.9973, 0.0041, 0.0858], ["Ge", 0.2484, 0.2523, 0.0874], ["Si", 0.0013, 0.5016, 0.0878], ["Ge", 0.2446, 0.7544, 0.0849], ["Si", 0.4977, 0.0039, 0.0881], ["Ge", 0.7455, 0.2514, 0.0864], ["Si", 0.4959, 0.5025, 0.0863], ["Ge", 0.7482, 0.7503, 0.0879], ["Si", 0.1246, 0.3804, 0.0451], ["Ge", 0.3782, 0.1294, 0.0432], ["Si", 0.1103, 0.8772, 0.0409], ["Ge", 0.3824, 0.6361, 0.0405], ["Si", 0.6075, 0.3663, 0.0441], ["Ge", 0.877, 0.1326, 0.0405], ["Si", 0.6206, 0.8793, 0.0478], ["Ge", 0.8782, 0.6252, 0.0441], ["Si", 0.0205, 0.248, 0.0012], ["Ge", 0.2266, 0.0254, 0.0021], ["Si", 0.0105, 0.7302, 0.9981], ["Ge", 0.234, 0.5228, 0.0005], ["Si", 0.5179, 0.2241, 0.996], ["Ge", 0.7319, 0.0078, 0.002], ["Si", 0.5304, 0.7483, 0.0004], ["Ge", 0.7207, 0.5135, 0.0079], ["La", 0.312, 0.0366, 0.5237], ["O", 0.2196, 0.2404, 0.4854], ["O", 0.2924, 0.0002, 0.9534], ["O", 0.2404, 0.1598, 0.575], ["La", 0.0666, 0.3366, 0.7149], ["O", 0.8938, 0.6692, 0.5564], ["O", 0.1425, 0.6518, 0.5617], ["O", 0.3584, 0.1765, 0.6798], ["O", 0.1189, 0.6353, 0.9877], ["O", 0.9366, 0.7704, 0.7757], ["La", 0.5922, 0.0015, 0.9078], ["La", 0.2016, 0.4999, 0.5172], ["O", 0.6121, 0.8222, 0.874], ["O", 0.1736, 0.8271, 0.8891], ["La", 0.4202, 0.3456, 0.7231], ["O", 0.7628, 0.2661, 0.909], ["Ga", 0.5893, 0.0207, 0.7411], ["O", 0.0565, 0.0266, 0.4756], ["La", 0.4929, 0.3423, 0.5419], ["O", 0.1176, 0.6198, 0.4485], ["O", 0.2552, 0.7728, 0.4875], ["O", 0.4872, 0.3043, 0.6176], ["O", 0.0235, 0.1372, 0.7369], ["Ga", 0.2456, 0.9768, 0.8981], ["O", 0.9828, 0.3226, 0.9594], ["La", 0.7789, 0.8803, 0.8085], ["O", 0.6298, 0.1099, 0.4519], ["O", 0.0926, 0.6116, 0.8309], ["O", 0.4997, 0.1358, 0.5466], ["O", 0.3514, 0.6441, 0.8314], ["La", 0.2816, 0.7891, 0.6035], ["O", 0.2539, 0.9585, 0.6433], ["La", 0.5655, 0.7604, 0.7087], ["O", 0.7476, 0.0678, 0.7523], ["La", 0.3892, 0.1397, 0.8187], ["La", 0.0004, 0.5399, 0.6044], ["O", 0.4635, 0.9489, 0.4717], ["O", 0.1329, 0.4002, 0.8783], ["O", 0.6947, 0.3552, 0.5575], ["La", 0.132, 0.8176, 0.8052], ["O", 0.9391, 0.4764, 0.7521], ["O", 0.5812, 0.878, 0.7708], ["O", 0.6253, 0.6344, 0.5578], ["La", 0.847, 0.1095, 0.6887], ["O", 0.5053, 0.1538, 0.7586], ["O", 0.4043, 0.725, 0.6602], ["La", 0.5464, 0.7895, 0.5178], ["O", 0.1652, 0.817, 0.731], ["O", 0.6349, 0.6463, 0.9913], ["O", 0.9892, 0.9597, 0.8293], ["La", 0.8866, 0.5681, 0.8138], ["O", 0.439, 0.5912, 0.7378], ["Ga", 0.7735, 0.1777, 0.8611], ["O", 0.9537, 0.7577, 0.9527], ["O", 0.7557, 0.7351, 0.6789], ["La", 0.4155, 0.7437, 0.8873], ["O", 0.799, 0.256, 0.484], ["La", 0.0415, 0.7936, 0.5189], ["La", 0.2652, 0.6418, 0.7026], ["La", 0.2682, 0.3203, 0.6218], ["O", 0.6137, 0.1159, 0.9833], ["O", 0.5625, 0.4971, 0.4809], ["O", 0.9257, 0.1205, 0.5576], ["O", 0.5014, 0.8081, 0.956], ["La", 0.2545, 0.4498, 0.8227], ["O", 0.1208, 0.1478, 0.9852], ["La", 0.9656, 0.7854, 0.7035], ["O", 0.6307, 0.3836, 0.7128], ["O", 0.0693, 0.3914, 0.5577], ["O", 0.8652, 0.2333, 0.8192], ["O", 0.2483, 0.4331, 0.6869], ["La", 0.0606, 0.1486, 0.8099], ["O", 0.8649, 0.7599, 0.8667], ["La", 0.4735, 0.0757, 0.6299], ["O", 0.2577, 0.489, 0.9475], ["La", 0.7293, 0.6812, 0.9151], ["O", 0.2307, 0.0237, 0.7885], ["O", 0.8017, 0.5321, 0.6278], ["O", 0.372, 0.3937, 0.4535], ["La", 0.6817, 0.283, 0.7802], ["O", 0.8973, 0.5201, 0.8956], ["La", 0.6905, 0.3426, 0.6309], ["O", 0.4611, 0.2767, 0.9537], ["Ga", 0.8607, 0.3866, 0.9264], ["O", 0.5544, 0.5799, 0.8891], ["La", 0.0057, 0.2374, 0.5091], ["O", 0.3347, 0.4538, 0.564], ["O", 0.5671, 0.9712, 0.6866], ["La", 0.7431, 0.736, 0.6029], ["O", 0.6884, 0.8939, 0.5553], ["La", 0.0764, 0.0593, 0.6074], ["O", 0.9674, 0.4627, 0.4764], ["O", 0.2149, 0.2973, 0.7748], ["La", 0.2316, 0.279, 0.9226], ["La", 0.0886, 0.5993, 0.9033], ["O", 0.6981, 0.4418, 0.8284], ["O", 0.6042, 0.1786, 0.8492], ["La", 0.7165, 0.1007, 0.5491], ["La", 0.7606, 0.5225, 0.5164], ["O", 0.064, 0.6356, 0.6656], ["O", 0.7812, 0.0163, 0.8714], ["O", 0.3968, 0.9762, 0.8737], ["O", 0.7164, 0.6401, 0.7661], ["O", 0.8663, 0.3153, 0.6821], ["La", 0.2069, 0.0387, 0.7091], ["O", 0.718, 0.7088, 0.4764], ["O", 0.8937, 0.8714, 0.4517], ["O", 0.4692, 0.3816, 0.7951], ["O", 0.3647, 0.2997, 0.8687], ["O", 0.1083, 0.2137, 0.6557], ["La", 0.9561, 0.9272, 0.9004], ["La", 0.5462, 0.5792, 0.8019], ["O", 0.4148, 0.8891, 0.565], ["O", 0.147, 0.9134, 0.5587], ["O", 0.975, 0.96, 0.6658], ["O", 0.6999, 0.1343, 0.6237], ["La", 0.5642, 0.3714, 0.8889], ["La", 0.7889, 0.5232, 0.7061], ["O", 0.7395, 0.4694, 0.9552], ["O", 0.1473, 0.103, 0.8843], ["O", 0.7643, 0.9404, 0.9535]]}, "definitions": "The barrier for holes is the channel's valence edge less the insulator's, and that for electrons is the insulator's conduction edge less the channel's. By our own rule, the glass's valence edge passes over one filled level for every 20 anions, which in oxides usually puts it 0.2 to 0.7 eV under the highest, and with nitrogen can put it further. Its conduction edge passes over up to as many empty levels that are spread over fewer than ten atoms.", "run_times": ["r²SCAN and HSE06 on the channel's crystal in our DFT code (8 atoms): 40 s on 16 vCPUs (AMD EPYC).", "melt, quench and vibrations of the glass with PET-MAD, 6 runs (95 atoms): 1,772 to 2,278 s each on 4 vCPUs (AMD EPYC, Intel Xeon).", "r²SCAN relaxation of the glass in our DFT code, 6 runs (95 atoms): 140 to 1,035 s each on 16 vCPUs (AMD EPYC).", "levels of the glass in our DFT code, once with HSE06 and twice with dielectric-dependent PBE0, 6 runs (95 atoms): 300 to 562 s each on 16 vCPUs (AMD EPYC, Intel Xeon).", "melt and quench of the insulator on the channel with PET-MAD, 10 runs (209 atoms): 500 to 1,359 s each on 16 vCPUs (AMD EPYC, Intel Xeon).", "r²SCAN relaxation of the stack in our DFT code, 10 runs (209 atoms): 167 to 677 s each on 16 vCPUs (AMD EPYC, Intel Xeon)."]}